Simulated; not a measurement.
{"formula": "Nb2W3", "space_group": "I4/mmm", "property": "optical response and colour of a metal", "method": {"name": "r²SCAN", "program": "dft", "known_error": "In our tests on 21 metals, its reflectance near 633 nm missed the measured one by 4 percentage points in the median, but by 19 to 28 in copper, TiN and AuAl₂, and in an earlier test by 38 in VN."}, "notes": ["The spectrum is that of independent particles, without local fields or spin–orbit coupling. The free electrons' damping isn't calculated, but taken as 0.1 eV. The transitions between bands are smeared by 0.1 eV, and their lifetimes, which would smooth peaks and dips, are left out.", "A reflectance is a flat surface's at normal incidence, and the colour is that of its mirror reflection in daylight. They and ε are means over polarisations. The film is free-standing and has that mean ε, and the sunlight is AM1.5G. The sphere is far smaller than the wavelength, and a value for a range is a mean over photon energy.", "The lowest plasmon is taken as the first energy at which ε₁ rises through zero with an ε₂ under 2, or under 5 if that zero is sharp. The strongest peak of energy loss can lie far higher. Over 8 eV ε₁ often grazes zero, so the plasmon can be many eV wide, and another zero could have counted. Its energy hasn't been tested against measurement."], "values": {"unscreened_plasma_energy_of_free_electrons_eV": 7.14, "least_unscreened_plasma_energy_over_polarisations_eV": 6.4, "polarisation_of_plasmon_and_onset": "across c", "lowest_plasmon_eV": 14.87, "interband_onset_eV": null, "reflectance_percent": {"450 nm": 54, "550 nm": 56, "633 nm": 59, "650 nm": 60}, "permittivity_at_633_nm": {"ε1": -2.9, "ε2": 25}, "interband_ε2": {"0.5 eV": 56, "0.75 eV": 38, "1 eV": 25, "1.25 eV": 28, "1.5 eV": 30, "2 eV": 24, "3 eV": 21, "5 eV": 27}, "plasmonic_quality_−ε1/ε2_at_633_nm": 0.12, "colour_CIELAB": {"L*": 80, "a*": 1, "b*": 2, "C*": 3}, "sunlight_absorbed_by_an_opaque_piece_percent": 35, "daylight_through_a_10_nm_film_percent": 19, "width_of_hyperbolic_range_eV": 0.0, "absorption_of_a_small_sphere_in_water_um2_per_um3": {"400 to 700 nm": 11, "700 to 1350 nm": 4.3}, "mean_interband_ε2_from_800_to_2500_nm": 34}, "structure": {"cell": {"a": 3.211, "c": 16.133}, "sites": [["Nb", "4e", 0, 0, 0.4002], ["W", "2a", 0, 0, 0], ["W", "4e", 0, 0, 0.2028]], "relaxed_in": "r²SCAN", "starting_structure": "a calculated one from the Alexandria database"}, "ground_state": {"method": "r²SCAN", "program": "dft", "energy_above_hull_meV_per_atom": 8, "magnetic_order": "none"}, "notes_on_the_results": {"notes": ["The free electrons' plasma energy is 7.14 eV (7.5 across c and 6.4 along c). The plasmon is given for light polarised across c, where the crystal conducts best. That polarisation's ε₁ first rises through zero at 2.26 eV, but with an ε₂ of 23 that is too damped to count as a plasmon. The lowest zero that is sharp, or has little loss, is the plasmon at 14.87 eV.", "Up to 8 eV, the mean ε₂ of the transitions between bands has a local peak of 27 at 5.1 eV. For light polarised across c, the ε₂ of the transitions between bands is already over 1 at 0.3 eV, the lowest energy that is looked at, so no onset is given. A clear window, in which it stays under 1 just above the plasmon, is looked for only where the plasmon lies under 5 eV.", "Between 0.5 and 5 eV, a small sphere of it in water absorbs with its most prominent peak at 3.71 eV, where its cross-section for each volume is 25 μm² per μm³ and ε is 0.82 + 14i for the polarisation that absorbs most. The sphere's plasmon needs ε₁ near −3.5 and a small ε₂.", "From 2.26 eV to 2.42 eV, ε₁ is negative for one polarisation and positive for another, and that is the widest of several such stretches. But to count as hyperbolic it has to be larger in size than ε₂ in both, and no such range is 0.05 eV wide. Within that stretch it comes nearest at 2.34 eV, where ε is 0.38 + 22i across c and −0.40 + 22i along c."]}, "run_times": {"this_property": ["r²SCAN single point with independent-particle optics (5 atoms, 800 k-points, 400-point k-mesh for the optics, 86 bands, k·p interpolation between the k-points): 56 s on 4 vCPUs (AMD EPYC)."]}}